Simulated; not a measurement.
{"formula": "BaPu2O4", "space_group": "Fd-3m", "property": "relaxed structure and formation energy", "method": {"name": "r²SCAN+U (U = 1 eV on Pu)", "program": "dft", "known_error": "On 18 oxides and halides of Np and Pu in our tests, each left out of the fit of its elements' energies, it missed measured formation enthalpies by 0.04 eV per atom on average, but, partly against estimated enthalpies, it put some halides 0.05 to 0.27 too low."}, "notes": ["A learned potential took the relaxation's first steps, and DFT finished it. No distortion of lower symmetry was looked for, except any that an order of spins or orbitals brings, so the crystal may be unstable against one.", "The values with spin–orbit coupling rest on a further run, with no atom moved and the spins started along c. All the others leave it out.", "The hull is built from a list of measured and predicted phases of these elements, in the same method. Most of those were relaxed by a learned potential and then loosely by DFT, which in a few left the potential's cell as it was.", "The energies of the metals with a U, and of O₂, F₂ and Cl₂, each have a shift that is fitted to measured formation enthalpies.", "The density takes Pu's mass number as 244.", "The formation energy is relative to bcc Ba, Pu's fitted energy and O₂'s fitted energy.", "The moments on plutonium are the spins alone, without the orbital moment, which opposes the spin and is usually as large or larger. The real moments on plutonium, and their order, may be quite different, or they may vanish. With five 5f electrons plutonium's real moment is about 1 μB at most, and with six it is zero, so a larger spin here doesn't mean a larger real moment.", "Plutonium has no stable isotope, so this crystal is radioactive.", "The formation energy isn't corrected for spin–orbit coupling.", "In our tests on NpO₂ and PuO₂, the gap in r²SCAN+U was 0.9 to 1.4 eV too narrow (against the measured gaps in McCleskey et al., J. Appl. Phys. 113, 013515, 2013).", "With spin–orbit coupling a gap in r²SCAN+U is usually too narrow, so it needn't be nearer the real one than the gap without.", "r²SCAN+U can choose the wrong magnetic order, or give one to a crystal that really has none."], "caution": "Some of these results are doubtful; see the notes after them.", "structure": {"origin_choice": 2, "cell": {"a": 10.278}, "sites": [["Ba", "8a", 0.125, 0.125, 0.125], ["Pu", "16d", 0.5, 0.5, 0.5], ["O", "32e", 0.2697, 0.2697, 0.2697]], "relaxed_in": "r²SCAN+U (U = 1 eV on Pu)", "before_relaxation": {"source": "a calculated one from the Open Quantum Materials Database", "space_group": "Fd-3m", "origin_choice": 2, "cell": {"a": 10.323}, "sites": [["Ba", "8a", 0.125, 0.125, 0.125], ["Pu", "16d", 0.5, 0.5, 0.5], ["O", "32e", 0.2689, 0.2689, 0.2689]]}}, "values": {"formation_energy_eV_per_atom": -3.336, "energy_above_hull_meV_per_atom": 0, "band_gap_eV": 0.3, "gap_is_direct": true, "least_direct_gap_eV": 0.3, "density_g_per_cm3": 8.44, "volume_Å3_per_atom": 19.39, "magnetic_order": "ferromagnetic", "kind_of_order_is_decided_in_this_method": true, "net_moment_μB_per_formula_unit": 10.0, "band_gap_with_spin_orbit_eV": 0.0, "dimensions_of_bonding": 3, "is_polar": false, "nearest_neighbours_Å": {"Pu–O": 2.38, "Ba–O": 2.58}, "neighbours": {"Ba": "4 O at 2.58 Å [BaO₄ tetrahedron]", "Pu": "6 O at 2.38 Å [PuO₆ octahedron, angles 80 to 100°]", "O": "3 Pu at 2.38 Å and 1 Ba at 2.58 Å"}, "shortest_distances_of_other_pairs_Å": {"Pu–Pu": 3.63}, "lowest_mixture_of_other_formulas": [{"formula": "Pu2O3", "space_group": "Ia-3", "share_of_atoms": 0.714, "formation_energy_eV_per_atom": -3.512, "structure_is_from": "the Materials Project"}, {"formula": "BaO", "space_group": "Fm-3m", "share_of_atoms": 0.286, "formation_energy_eV_per_atom": -2.833, "structure_is_from": "the Materials Project"}], "energy_above_that_mixture_meV_per_atom": -18}, "notes_on_the_results": {"notes": ["Through its 4 O, Ba shares corners with 12 Pu. Through its 6 O, Pu shares edges with 6 Pu, and corners with 6 Ba.", "Another structure of this formula, one built by analogy with a form of BaCe₂O₄, in space group Pnma, lies 2 meV per atom below the crystal, which counts as a tie, and its volume is about 13% smaller.", "Occupations of the f shells' natural orbitals, out of 1 for each spin, with U = 1 eV on Pu: Pu, majority 0.99 × 4, 0.97, 0.09 × 2 and minority 0.05 × 2, 0.03, 0.02 × 2, 0.01, 0.00. These 5f orbitals are found without spin–orbit coupling, which would mix them, so the real states are combinations of them.", "The electrons with a U may settle in several states, and this is the lowest that a search found in this cell.", "The band gap is direct, at Γ. Both edges of the gap belong to the majority spin.", "With spin–orbit coupling any gap is at most 0.02 eV."]}, "run_times": {"relaxation_and_ground_state": ["The learned potential PET-OMat, first guess at the structure, which DFT may not use (14 atoms): 11 s on 4 vCPUs (AMD EPYC).", "r²SCAN+U single point, 11 runs (spin-polarised): from 20 s (14 atoms, 3×3×3 k-mesh, light settings) to 2.5 min (28 atoms, 32 k-points, light settings) on 4 vCPUs (Intel Xeon), summing to 11 min.", "r²SCAN+U single point (28 atoms, 108 k-points, spin-polarised): 3.4 min on 16 vCPUs (Intel Xeon).", "r²SCAN+U search for the lowest filling of the orbitals, 2 runs (14 atoms, 2×2×2 k-mesh, spin-polarised, light settings): 11 to 16 s each on 4 vCPUs (Intel Xeon).", "r²SCAN+U relaxation (14 atoms, 6×6×6 k-mesh, spin-polarised, 6 steps): 67 s on 16 vCPUs (Intel Xeon).", "r²SCAN+U single point with band energies (14 atoms, 6×6×6 k-mesh, bands at 32 k-points, spin-polarised): 43 s on 16 vCPUs (Intel Xeon).", "r²SCAN+U single point with band energies, 2 runs (14 atoms, spin-polarised): 44 s (6×6×6 k-mesh, bands at 2 k-points) and 71 s (4×4×4 k-mesh, bands at 8 k-points) on 4 vCPUs (Intel Xeon).", "r²SCAN+U+SOC single point with band energies (14 atoms, 4×4×4 k-mesh, bands at 8 k-points): 3.2 min on 16 vCPUs (Intel Xeon).", "Together these used 3.2 vCPU-hours."]}}